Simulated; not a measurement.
{"material": "amorphous P₂Si₂O₉ on 4H-SiC", "family": "amorphous insulators on GaN and silicon carbide", "design": {"channel": "4H-SiC", "host": "P", "guest": "Si", "share": 0.5, "nitrogen": 0}, "what": "one periodic stack of amorphous P₂Si₂O₉ and 4H-SiC(0001), with two interfaces", "formula": "C120H24O84P16Si136", "method": "Quenched from the melt with the learned potential PET-MAD, and partly relaxed in r²SCAN with the channel's inner planes held. The barriers use this stack's line-up, HSE06 edges for the channel, and dielectric-dependent PBE0 edges for the vibrating glass. The channel is two mirrored halves, whose backs are capped with hydrogen and face each other across a gap.", "check_against_measurements": {"summary": "Barriers for holes were compared with 18 photoemission values from three groups, mostly of simple oxides on GaN. A change of insulator within one group's values was 0.63 eV off, against 1.03 eV for predicting no change, but among the metal oxides alone it was hardly better than predicting no change. Barriers for electrons failed the same check (1.6 eV off, no better than no change), and oxynitrides, the interface's own dipole and the other properties are unchecked.", "properties": {"barrier for holes": {"bar": "missed, with an error in a change of 0.63 eV, where 0.5 was allowed and predicting no change gives 1.03", "least_change_taken_as_resolved": "0.65 eV"}}, "failed": {"barrier for electrons": "an error in a change of 1.63 eV, against a bar of 0.50 and 1.60 for predicting no change"}}, "known_limit": "Against 12 measured cases on GaN and SiC, ten of this method's conduction edges were within about 0.8 eV, as often high as low. MgO's was about 3 eV too low, and that of an oxide of Al and Ti 1.5 eV too high. So a change in the barrier for electrons between insulators was no better than predicting none.", "caveats": ["By our own rule, a cell is partly crystallised if its cations' strongest Bragg peak is over half a perfect crystal's. Glassy ones have 0.15 to 0.4 of it, and some lie between.", "The hybrid's gaps of these glasses can miss those of real films by about 2 eV either way. Silica's is 9.9 eV against a measured 8.9 (Afanas'ev and Stesmans, 2000), and MgO's barriers on GaN are 2.3 eV for holes and 0.1 for electrons, against a measured 1.2 and 2.8 (Supardan and colleagues, 2019)."], "against_photoemission": "This very pair wasn't compared. In the check's SiO₂ on 4H-SiC, the insulator's conduction edge over the channel's valence edge is 0.13 eV above one group's measured value, and the barrier for holes is 0.88 eV above one group's measured value. This design may miss by another amount.", "quench_ps": 13.8, "partly_crystallised": false, "strongest_bragg_peak_of_the_cations": 0.231, "barriers_ev": {"electrons": 4.098, "holes": 1.966}, "r2scan_gap_at_one_k_point_ev": 1.884, "largest_force_left_ev_angstrom": 0.096, "structure_from_learned_potential": {"lattice_angstrom": [[9.228, 5.328, 0.0], [-9.228, 5.328, 0.0], [0.0, 0.0, 46.849]], "sites_fractional": [["Si", 0.0071, 0.4995, 0.5854], ["Si", 0.1642, 0.8396, 0.5854], ["Si", 0.9948, 0.0012, 0.5847], ["Si", 0.1717, 0.3341, 0.5828], ["Si", 0.3391, 0.6706, 0.5842], ["Si", 0.3332, 0.1708, 0.5839], ["Si", 0.4979, 0.4991, 0.584], ["Si", 0.6759, 0.8429, 0.5855], ["Si", 0.4956, 0.9919, 0.5863], ["Si", 0.6632, 0.3319, 0.5853], ["Si", 0.8344, 0.6661, 0.5836], ["Si", 0.8371, 0.1735, 0.5834], ["C", 0.1693, 0.6719, 0.573], ["C", 0.3342, 0.0025, 0.5726], ["C", 0.1652, 0.1646, 0.5708], ["C", 0.3351, 0.5033, 0.5706], ["C", 0.5046, 0.8348, 0.5713], ["C", 0.5009, 0.335, 0.5707], ["C", 0.6669, 0.6679, 0.5727], ["C", 0.8352, 0.0064, 0.5701], ["C", 0.6624, 0.164, 0.5728], ["C", 0.8355, 0.4974, 0.5726], ["C", 0.9981, 0.8348, 0.5712], ["C", 0.0061, 0.3367, 0.5703], ["Si", 0.1669, 0.6676, 0.5316], ["Si", 0.3337, 0.0005, 0.5315], ["Si", 0.1658, 0.1658, 0.5308], ["Si", 0.3337, 0.5009, 0.5306], ["Si", 0.5013, 0.834, 0.5312], ["Si", 0.5003, 0.3335, 0.5307], ["Si", 0.6664, 0.667, 0.5315], ["Si", 0.8336, 0.0012, 0.5307], ["Si", 0.665, 0.1654, 0.5316], ["Si", 0.8337, 0.4991, 0.5315], ["Si", 0.9997, 0.8337, 0.531], ["Si", 0.0013, 0.3339, 0.5306], ["C", 0.1667, 0.5, 0.5179], ["C", 0.3333, 0.8333, 0.5179], ["C", 0.1667, 1.0, 0.5179], ["C", 0.3333, 0.3333, 0.5179], ["C", 0.5, 0.6667, 0.5179], ["C", 0.5, 0.1667, 0.5179], ["C", 0.6667, 0.5, 0.5179], ["C", 0.8333, 0.8333, 0.5179], ["C", 0.6667, 1.0, 0.5179], ["C", 0.8333, 0.3333, 0.5179], ["C", 0.0, 0.6667, 0.5179], ["C", 0.0, 0.1667, 0.5179], ["Si", 0.1667, 0.5, 0.4775], ["Si", 0.3333, 0.8333, 0.4775], ["Si", 0.1667, 1.0, 0.4775], ["Si", 0.3333, 0.3333, 0.4775], ["Si", 0.5, 0.6667, 0.4775], ["Si", 0.5, 0.1667, 0.4775], ["Si", 0.6667, 0.5, 0.4775], ["Si", 0.8333, 0.8333, 0.4775], ["Si", 0.6667, 1.0, 0.4775], ["Si", 0.8333, 0.3333, 0.4775], ["Si", 0.0, 0.6667, 0.4775], ["Si", 0.0, 0.1667, 0.4775], ["C", 0.1667, 0.6667, 0.464], ["C", 0.3333, 0.0, 0.464], ["C", 0.1667, 0.1667, 0.464], ["C", 0.3333, 0.5, 0.464], ["C", 0.5, 0.8333, 0.464], ["C", 0.5, 0.3333, 0.464], ["C", 0.6667, 0.6667, 0.464], ["C", 0.8333, 0.0, 0.464], ["C", 0.6667, 0.1667, 0.464], ["C", 0.8333, 0.5, 0.464], ["C", 0.0, 0.8333, 0.464], ["C", 0.0, 0.3333, 0.464], ["Si", 0.1667, 0.6667, 0.4237], ["Si", 0.3333, 0.0, 0.4237], ["Si", 0.1667, 0.1667, 0.4237], ["Si", 0.3333, 0.5, 0.4237], ["Si", 0.5, 0.8333, 0.4237], ["Si", 0.5, 0.3333, 0.4237], ["Si", 0.6667, 0.6667, 0.4237], ["Si", 0.8333, 0.0, 0.4237], ["Si", 0.6667, 0.1667, 0.4237], ["Si", 0.8333, 0.5, 0.4237], ["Si", 0.0, 0.8333, 0.4237], ["Si", 0.0, 0.3333, 0.4237], ["C", 1.0, 0.5, 0.4104], ["C", 0.1667, 0.8333, 0.4104], ["C", 0.0, 0.0, 0.4104], ["C", 0.1667, 0.3333, 0.4104], ["C", 0.3333, 0.6667, 0.4104], ["C", 0.3333, 0.1667, 0.4104], ["C", 0.5, 0.5, 0.4104], ["C", 0.6667, 0.8333, 0.4104], ["C", 0.5, 1.0, 0.4104], ["C", 0.6667, 0.3333, 0.4104], ["C", 0.8333, 0.6667, 0.4104], ["C", 0.8333, 0.1667, 0.4104], ["Si", 1.0, 0.5, 0.37], ["Si", 0.1667, 0.8333, 0.37], ["Si", 0.0, 0.0, 0.37], ["Si", 0.1667, 0.3333, 0.37], ["Si", 0.3333, 0.6667, 0.37], ["Si", 0.3333, 0.1667, 0.37], ["Si", 0.5, 0.5, 0.37], ["Si", 0.6667, 0.8333, 0.37], ["Si", 0.5, 1.0, 0.37], ["Si", 0.6667, 0.3333, 0.37], ["Si", 0.8333, 0.6667, 0.37], ["Si", 0.8333, 0.1667, 0.37], ["C", 0.1667, 0.6667, 0.3565], ["C", 0.3333, 0.0, 0.3565], ["C", 0.1667, 0.1667, 0.3565], ["C", 0.3333, 0.5, 0.3565], ["C", 0.5, 0.8333, 0.3565], ["C", 0.5, 0.3333, 0.3565], ["C", 0.6667, 0.6667, 0.3565], ["C", 0.8333, 0.0, 0.3565], ["C", 0.6667, 0.1667, 0.3565], ["C", 0.8333, 0.5, 0.3565], ["C", 0.0, 0.8333, 0.3565], ["C", 0.0, 0.3333, 0.3565], ["H", 0.1667, 0.6667, 0.3337], ["H", 0.3333, 0.0, 0.3337], ["H", 0.1667, 0.1667, 0.3337], ["H", 0.3333, 0.5, 0.3337], ["H", 0.5, 0.8333, 0.3337], ["H", 0.5, 0.3333, 0.3337], ["H", 0.6667, 0.6667, 0.3337], ["H", 0.8333, 0.0, 0.3337], ["H", 0.6667, 0.1667, 0.3337], ["H", 0.8333, 0.5, 0.3337], ["H", 0.0, 0.8333, 0.3337], ["H", 0.0, 0.3333, 0.3337], ["Si", 0.9969, 0.5022, 0.0009], ["Si", 0.1704, 0.8388, 0.0004], ["Si", 0.9971, 0.0038, 0.9988], ["Si", 0.1674, 0.337, 0.0007], ["Si", 0.3329, 0.6654, 1.0], ["Si", 0.3334, 0.1648, 0.0003], ["Si", 0.4948, 0.5006, 0.9993], ["Si", 0.6706, 0.8412, 0.9982], ["Si", 0.4964, 0.0023, 0.0003], ["Si", 0.6709, 0.3399, 0.0002], ["Si", 0.8335, 0.665, 0.0001], ["Si", 0.8336, 0.1691, 0.0007], ["C", 0.1667, 0.6691, 0.0127], ["C", 0.3334, 0.0018, 0.0152], ["C", 0.1665, 0.1674, 0.0124], ["C", 0.3328, 0.5015, 0.015], ["C", 0.5007, 0.8357, 0.0119], ["C", 0.5002, 0.335, 0.0122], ["C", 0.6662, 0.6695, 0.0113], ["C", 0.8335, 0.0026, 0.0142], ["C", 0.6656, 0.1691, 0.0126], ["C", 0.8332, 0.5023, 0.0153], ["C", 1.0, 0.8362, 0.0118], ["C", 0.9996, 0.336, 0.0134], ["Si", 0.1667, 0.6671, 0.0536], ["Si", 0.3334, 0.0002, 0.0545], ["Si", 0.1665, 0.1665, 0.0534], ["Si", 0.3333, 0.5003, 0.0543], ["Si", 0.5004, 0.8337, 0.0532], ["Si", 0.5, 0.3337, 0.0534], ["Si", 0.6664, 0.6674, 0.053], ["Si", 0.8333, 0.0001, 0.0539], ["Si", 0.6663, 0.167, 0.0536], ["Si", 0.8332, 0.5003, 0.0546], ["Si", 0.9999, 0.834, 0.0532], ["Si", 1.0, 0.3338, 0.0538], ["C", 0.1667, 0.5, 0.0671], ["C", 0.3333, 0.8333, 0.0671], ["C", 0.1667, 1.0, 0.0671], ["C", 0.3333, 0.3333, 0.0671], ["C", 0.5, 0.6667, 0.0671], ["C", 0.5, 0.1667, 0.0671], ["C", 0.6667, 0.5, 0.0671], ["C", 0.8333, 0.8333, 0.0671], ["C", 0.6667, 1.0, 0.0671], ["C", 0.8333, 0.3333, 0.0671], ["C", 0.0, 0.6667, 0.0671], ["C", 0.0, 0.1667, 0.0671], ["Si", 0.1667, 0.5, 0.1075], ["Si", 0.3333, 0.8333, 0.1075], ["Si", 0.1667, 1.0, 0.1075], ["Si", 0.3333, 0.3333, 0.1075], ["Si", 0.5, 0.6667, 0.1075], ["Si", 0.5, 0.1667, 0.1075], ["Si", 0.6667, 0.5, 0.1075], ["Si", 0.8333, 0.8333, 0.1075], ["Si", 0.6667, 1.0, 0.1075], ["Si", 0.8333, 0.3333, 0.1075], ["Si", 0.0, 0.6667, 0.1075], ["Si", 0.0, 0.1667, 0.1075], ["C", 0.1667, 0.6667, 0.121], ["C", 0.3333, 0.0, 0.121], ["C", 0.1667, 0.1667, 0.121], ["C", 0.3333, 0.5, 0.121], ["C", 0.5, 0.8333, 0.121], ["C", 0.5, 0.3333, 0.121], ["C", 0.6667, 0.6667, 0.121], ["C", 0.8333, 0.0, 0.121], ["C", 0.6667, 0.1667, 0.121], ["C", 0.8333, 0.5, 0.121], ["C", 0.0, 0.8333, 0.121], ["C", 0.0, 0.3333, 0.121], ["Si", 0.1667, 0.6667, 0.1612], ["Si", 0.3333, 0.0, 0.1612], ["Si", 0.1667, 0.1667, 0.1612], ["Si", 0.3333, 0.5, 0.1612], ["Si", 0.5, 0.8333, 0.1612], ["Si", 0.5, 0.3333, 0.1612], ["Si", 0.6667, 0.6667, 0.1612], ["Si", 0.8333, 0.0, 0.1612], ["Si", 0.6667, 0.1667, 0.1612], ["Si", 0.8333, 0.5, 0.1612], ["Si", 0.0, 0.8333, 0.1612], ["Si", 0.0, 0.3333, 0.1612], ["C", 1.0, 0.5, 0.1746], ["C", 0.1667, 0.8333, 0.1746], ["C", 0.0, 0.0, 0.1746], ["C", 0.1667, 0.3333, 0.1746], ["C", 0.3333, 0.6667, 0.1746], ["C", 0.3333, 0.1667, 0.1746], ["C", 0.5, 0.5, 0.1746], ["C", 0.6667, 0.8333, 0.1746], ["C", 0.5, 1.0, 0.1746], ["C", 0.6667, 0.3333, 0.1746], ["C", 0.8333, 0.6667, 0.1746], ["C", 0.8333, 0.1667, 0.1746], ["Si", 1.0, 0.5, 0.215], ["Si", 0.1667, 0.8333, 0.215], ["Si", 0.0, 0.0, 0.215], ["Si", 0.1667, 0.3333, 0.215], ["Si", 0.3333, 0.6667, 0.215], ["Si", 0.3333, 0.1667, 0.215], ["Si", 0.5, 0.5, 0.215], ["Si", 0.6667, 0.8333, 0.215], ["Si", 0.5, 1.0, 0.215], ["Si", 0.6667, 0.3333, 0.215], ["Si", 0.8333, 0.6667, 0.215], ["Si", 0.8333, 0.1667, 0.215], ["C", 0.1667, 0.6667, 0.2284], ["C", 0.3333, 0.0, 0.2284], ["C", 0.1667, 0.1667, 0.2284], ["C", 0.3333, 0.5, 0.2284], ["C", 0.5, 0.8333, 0.2284], ["C", 0.5, 0.3333, 0.2284], ["C", 0.6667, 0.6667, 0.2284], ["C", 0.8333, 0.0, 0.2284], ["C", 0.6667, 0.1667, 0.2284], ["C", 0.8333, 0.5, 0.2284], ["C", 0.0, 0.8333, 0.2284], ["C", 0.0, 0.3333, 0.2284], ["H", 0.1667, 0.6667, 0.2513], ["H", 0.3333, 0.0, 0.2513], ["H", 0.1667, 0.1667, 0.2513], ["H", 0.3333, 0.5, 0.2513], ["H", 0.5, 0.8333, 0.2513], ["H", 0.5, 0.3333, 0.2513], ["H", 0.6667, 0.6667, 0.2513], ["H", 0.8333, 0.0, 0.2513], ["H", 0.6667, 0.1667, 0.2513], ["H", 0.8333, 0.5, 0.2513], ["H", 0.0, 0.8333, 0.2513], ["H", 0.0, 0.3333, 0.2513], ["O", 0.616, 0.1919, 0.7237], ["Si", 0.3216, 0.4951, 0.9521], ["O", 0.8354, 0.1592, 0.9658], ["O", 0.4663, 0.9519, 0.6212], ["Si", 0.5218, 0.8663, 0.869], ["O", 0.6997, 0.3672, 0.9654], ["O", 0.4652, 0.4933, 0.9649], ["P", 0.1568, 0.6934, 0.7335], ["O", 0.7045, 0.8706, 0.6191], ["O", 0.7974, 0.7871, 0.6587], ["O", 0.848, 0.7045, 0.7127], ["O", 0.7877, 0.0522, 0.6609], ["P", 0.7184, 0.6917, 0.7259], ["O", 0.3298, 0.6427, 0.9654], ["Si", 0.1876, 0.0475, 0.8103], ["O", 0.1973, 0.9633, 0.6751], ["O", 0.7946, 0.2659, 0.8292], ["Si", 0.384, 0.2749, 0.7753], ["O", 0.0474, 0.3994, 0.8434], ["O", 0.1992, 0.3367, 0.6178], ["O", 0.8989, 0.0661, 0.8616], ["O", 0.2564, 0.5636, 0.8717], ["Si", 0.5798, 0.1328, 0.7573], ["Si", 0.8134, 0.1061, 0.887], ["O", 0.446, 0.5006, 0.8659], ["O", 0.1354, 0.9793, 0.7781], ["O", 0.4706, 0.7561, 0.8952], ["P", 0.4177, 0.8108, 0.6415], ["O", 0.6461, 0.3284, 0.6202], ["O", 0.1146, 0.9955, 0.7235], ["O", 0.8303, 0.0729, 0.8097], ["P", 0.1, 0.0602, 0.7539], ["O", 0.2945, 0.6955, 0.7471], ["O", 0.5705, 0.4049, 0.7175], ["O", 0.7139, 0.1859, 0.78], ["O", 0.2404, 0.2135, 0.754], ["Si", 0.1529, 0.8271, 0.6532], ["O", 0.3315, 0.999, 0.9199], ["O", 0.4554, 0.4453, 0.7731], ["O", 0.6069, 0.717, 0.7141], ["O", 0.0226, 0.4846, 0.6201], ["P", 0.838, 0.5032, 0.951], ["O", 0.2945, 0.486, 0.9188], ["O", 0.0683, 0.0872, 0.8241], ["O", 0.2071, 0.9329, 0.8285], ["O", 0.6245, 0.6204, 0.8116], ["O", 0.8507, 0.0574, 0.9169], ["P", 0.2035, 0.5427, 0.8407], ["P", 0.3315, 0.334, 0.6331], ["O", 0.5127, 0.9623, 0.7552], ["P", 0.9324, 0.1413, 0.6802], ["O", 0.4827, 0.2026, 0.7672], ["P", 0.908, 0.0223, 0.831], ["Si", 0.5651, 0.6133, 0.7799], ["O", 0.9752, 0.996, 0.619], ["O", 0.4701, 0.4701, 0.6189], ["O", 0.1801, 0.354, 0.9661], ["O", 0.471, 0.004, 0.9653], ["Si", 0.6877, 0.3628, 0.6535], ["O", 0.8528, 0.2064, 0.6172], ["P", 0.8968, 0.3762, 0.8546], ["P", 0.8352, 0.6735, 0.6514], ["O", 0.5215, 0.8186, 0.6621], ["Si", 0.4159, 0.8027, 0.7696], ["O", 0.8417, 0.8594, 0.8281], ["P", 0.2391, 0.9914, 0.7071], ["P", 0.3332, 0.0013, 0.9507], ["O", 0.3315, 0.1973, 0.6188], ["Si", 0.8386, 0.0223, 0.9508], ["O", 0.9854, 0.3298, 0.7881], ["O", 0.8799, 0.5012, 0.8574], ["O", 0.7172, 0.5254, 0.6619], ["O", 0.8328, 0.3622, 0.6599], ["O", 0.112, 0.6132, 0.7066], ["O", 0.3681, 0.149, 0.709], ["O", 0.3251, 0.2074, 0.8068], ["O", 0.3328, 0.1376, 0.9653], ["O", 0.8382, 0.6592, 0.6186], ["O", 0.564, 0.249, 0.6749], ["Si", 0.2826, 0.8325, 0.8283], ["O", 0.5952, 0.8096, 0.8452], ["O", 0.6454, 0.0224, 0.8803], ["O", 0.7139, 0.6475, 0.865], ["O", 0.977, 0.012, 0.9639], ["O", 0.7055, 0.6592, 0.7585], ["O", 0.1628, 0.6651, 0.8353], ["O", 0.3582, 0.6808, 0.6191], ["O", 0.1979, 0.865, 0.9655], ["O", 0.9575, 0.0437, 0.757], ["O", 0.2731, 0.7804, 0.6565], ["Si", 0.3989, 0.5789, 0.8921], ["O", 0.5592, 0.5842, 0.9089], ["O", 0.0698, 0.7142, 0.755], ["O", 0.8691, 0.2767, 0.8815], ["O", 0.9862, 0.7061, 0.6614], ["O", 0.3326, 0.3321, 0.6639], ["O", 0.2769, 0.8858, 0.7193], ["O", 0.6958, 0.8744, 0.9633], ["O", 0.5136, 0.73, 0.7761], ["O", 0.9162, 0.171, 0.7097], ["O", 0.8368, 0.6394, 0.9653], ["P", 0.5851, 0.5125, 0.8824], ["O", 0.2913, 0.5332, 0.8179], ["Si", 0.6797, 0.7226, 0.8388], ["Si", 0.9413, 0.3373, 0.6401], ["Si", 0.8443, 0.9503, 0.644], ["O", 0.3548, 0.841, 0.7978], ["O", 0.9726, 0.5022, 0.9661], ["O", 0.5953, 0.3818, 0.883], ["O", 0.8447, 0.5061, 0.9203], ["P", 0.8452, 0.2296, 0.7999], ["O", 0.4038, 0.8917, 0.8529], ["P", 0.5386, 0.2626, 0.7074], ["O", 0.1547, 0.8623, 0.6197], ["O", 0.9894, 0.0396, 0.6701], ["O", 0.0259, 0.2897, 0.6618]]}, "structure_after_r2scan": {"lattice_angstrom": [[9.228, 5.328, 0.0], [-9.228, 5.328, 0.0], [0.0, 0.0, 46.849]], "sites_fractional": [["Si", 0.0056, 0.4972, 0.5856], ["Si", 0.163, 0.8368, 0.5857], ["Si", 0.9944, 0.9991, 0.5848], ["Si", 0.1708, 0.3324, 0.5832], ["Si", 0.3388, 0.6683, 0.5843], ["Si", 0.3325, 0.1689, 0.5842], ["Si", 0.4973, 0.4973, 0.5841], ["Si", 0.6753, 0.8408, 0.5858], ["Si", 0.4947, 0.9896, 0.5865], ["Si", 0.6622, 0.3295, 0.5855], ["Si", 0.8331, 0.664, 0.584], ["Si", 0.8363, 0.1713, 0.5837], ["C", 0.1686, 0.6697, 0.5732], ["C", 0.3332, 0.0005, 0.573], ["C", 0.1646, 0.1632, 0.5709], ["C", 0.3341, 0.5013, 0.5706], ["C", 0.5041, 0.833, 0.5714], ["C", 0.5004, 0.3332, 0.5708], ["C", 0.6663, 0.6663, 0.5727], ["C", 0.8346, 0.0048, 0.5703], ["C", 0.6619, 0.1622, 0.573], ["C", 0.8344, 0.4959, 0.5727], ["C", 0.9973, 0.8324, 0.5714], ["C", 0.005, 0.3347, 0.5705], ["Si", 0.1667, 0.6672, 0.5318], ["Si", 0.3335, 0.0003, 0.5317], ["Si", 0.1656, 0.1655, 0.531], ["Si", 0.3335, 0.5005, 0.5308], ["Si", 0.5014, 0.8338, 0.5313], ["Si", 0.5003, 0.3332, 0.5309], ["Si", 0.6661, 0.6666, 0.5316], ["Si", 0.8335, 0.001, 0.5309], ["Si", 0.6648, 0.1649, 0.5318], ["Si", 0.8335, 0.4988, 0.5317], ["Si", 0.9996, 0.8333, 0.5312], ["Si", 0.0013, 0.3336, 0.5308], ["C", 0.1667, 0.5, 0.5179], ["C", 0.3333, 0.8333, 0.5179], ["C", 0.1667, 1.0, 0.5179], ["C", 0.3333, 0.3333, 0.5179], ["C", 0.5, 0.6667, 0.5179], ["C", 0.5, 0.1667, 0.5179], ["C", 0.6667, 0.5, 0.5179], ["C", 0.8333, 0.8333, 0.5179], ["C", 0.6667, 1.0, 0.5179], ["C", 0.8333, 0.3333, 0.5179], ["C", 0.0, 0.6667, 0.5179], ["C", 0.0, 0.1667, 0.5179], ["Si", 0.1667, 0.5, 0.4775], ["Si", 0.3333, 0.8333, 0.4775], ["Si", 0.1667, 1.0, 0.4775], ["Si", 0.3333, 0.3333, 0.4775], ["Si", 0.5, 0.6667, 0.4775], ["Si", 0.5, 0.1667, 0.4775], ["Si", 0.6667, 0.5, 0.4775], ["Si", 0.8333, 0.8333, 0.4775], ["Si", 0.6667, 1.0, 0.4775], ["Si", 0.8333, 0.3333, 0.4775], ["Si", 0.0, 0.6667, 0.4775], ["Si", 0.0, 0.1667, 0.4775], ["C", 0.1667, 0.6667, 0.464], ["C", 0.3333, 0.0, 0.464], ["C", 0.1667, 0.1667, 0.464], ["C", 0.3333, 0.5, 0.464], ["C", 0.5, 0.8333, 0.464], ["C", 0.5, 0.3333, 0.464], ["C", 0.6667, 0.6667, 0.464], ["C", 0.8333, 0.0, 0.464], ["C", 0.6667, 0.1667, 0.464], ["C", 0.8333, 0.5, 0.464], ["C", 0.0, 0.8333, 0.464], ["C", 0.0, 0.3333, 0.464], ["Si", 0.1667, 0.6667, 0.4237], ["Si", 0.3333, 0.0, 0.4237], ["Si", 0.1667, 0.1667, 0.4237], ["Si", 0.3333, 0.5, 0.4237], ["Si", 0.5, 0.8333, 0.4237], ["Si", 0.5, 0.3333, 0.4237], ["Si", 0.6667, 0.6667, 0.4237], ["Si", 0.8333, 0.0, 0.4237], ["Si", 0.6667, 0.1667, 0.4237], ["Si", 0.8333, 0.5, 0.4237], ["Si", 0.0, 0.8333, 0.4237], ["Si", 0.0, 0.3333, 0.4237], ["C", 1.0, 0.5, 0.4104], ["C", 0.1667, 0.8333, 0.4104], ["C", 0.0, 0.0, 0.4104], ["C", 0.1667, 0.3333, 0.4104], ["C", 0.3333, 0.6667, 0.4104], ["C", 0.3333, 0.1667, 0.4104], ["C", 0.5, 0.5, 0.4104], ["C", 0.6667, 0.8333, 0.4104], ["C", 0.5, 1.0, 0.4104], ["C", 0.6667, 0.3333, 0.4104], ["C", 0.8333, 0.6667, 0.4104], ["C", 0.8333, 0.1667, 0.4104], ["Si", 1.0, 0.5, 0.37], ["Si", 0.1667, 0.8333, 0.37], ["Si", 0.0, 0.0, 0.37], ["Si", 0.1667, 0.3333, 0.37], ["Si", 0.3333, 0.6667, 0.37], ["Si", 0.3333, 0.1667, 0.37], ["Si", 0.5, 0.5, 0.37], ["Si", 0.6667, 0.8333, 0.37], ["Si", 0.5, 1.0, 0.37], ["Si", 0.6667, 0.3333, 0.37], ["Si", 0.8333, 0.6667, 0.37], ["Si", 0.8333, 0.1667, 0.37], ["C", 0.1667, 0.6667, 0.3565], ["C", 0.3333, 0.0, 0.3565], ["C", 0.1667, 0.1667, 0.3565], ["C", 0.3333, 0.5, 0.3565], ["C", 0.5, 0.8333, 0.3565], ["C", 0.5, 0.3333, 0.3565], ["C", 0.6667, 0.6667, 0.3565], ["C", 0.8333, 0.0, 0.3565], ["C", 0.6667, 0.1667, 0.3565], ["C", 0.8333, 0.5, 0.3565], ["C", 0.0, 0.8333, 0.3565], ["C", 0.0, 0.3333, 0.3565], ["H", 0.1667, 0.6667, 0.3337], ["H", 0.3333, 0.0, 0.3337], ["H", 0.1667, 0.1667, 0.3337], ["H", 0.3333, 0.5, 0.3337], ["H", 0.5, 0.8333, 0.3337], ["H", 0.5, 0.3333, 0.3337], ["H", 0.6667, 0.6667, 0.3337], ["H", 0.8333, 0.0, 0.3337], ["H", 0.6667, 0.1667, 0.3337], ["H", 0.8333, 0.5, 0.3337], ["H", 0.0, 0.8333, 0.3337], ["H", 0.0, 0.3333, 0.3337], ["Si", 0.9956, 0.5002, 0.0007], ["Si", 0.1693, 0.837, 0.0004], ["Si", 0.9959, 0.0014, 0.9991], ["Si", 0.166, 0.3344, 0.0011], ["Si", 0.3312, 0.6627, 0.9997], ["Si", 0.332, 0.1631, 0.0003], ["Si", 0.494, 0.4987, 0.9996], ["Si", 0.6688, 0.838, 0.9987], ["Si", 0.4953, 0.0003, 0.0003], ["Si", 0.6694, 0.3378, 0.0003], ["Si", 0.8322, 0.6633, 0.0002], ["Si", 0.8322, 0.1664, 0.0005], ["C", 0.1656, 0.6672, 0.0125], ["C", 0.3323, 0.0001, 0.0152], ["C", 0.1653, 0.1655, 0.0126], ["C", 0.3317, 0.4997, 0.0152], ["C", 0.499, 0.8335, 0.0119], ["C", 0.499, 0.3332, 0.0123], ["C", 0.6653, 0.6673, 0.0116], ["C", 0.8322, 0.0006, 0.0145], ["C", 0.6649, 0.1673, 0.0125], ["C", 0.8323, 0.5006, 0.0153], ["C", 0.999, 0.8343, 0.0119], ["C", 0.9981, 0.3341, 0.0132], ["Si", 0.1666, 0.6667, 0.0534], ["Si", 0.3332, 0.9999, 0.0544], ["Si", 0.1663, 0.1661, 0.0534], ["Si", 0.3331, 0.5, 0.0543], ["Si", 0.5, 0.8332, 0.0531], ["Si", 0.4997, 0.3332, 0.0533], ["Si", 0.6663, 0.6669, 0.053], ["Si", 0.8331, 0.9999, 0.0539], ["Si", 0.6662, 0.1667, 0.0534], ["Si", 0.833, 0.5, 0.0545], ["Si", 0.9998, 0.8336, 0.0532], ["Si", 0.9996, 0.3335, 0.0537], ["C", 0.1667, 0.5, 0.0671], ["C", 0.3333, 0.8333, 0.0671], ["C", 0.1667, 1.0, 0.0671], ["C", 0.3333, 0.3333, 0.0671], ["C", 0.5, 0.6667, 0.0671], ["C", 0.5, 0.1667, 0.0671], ["C", 0.6667, 0.5, 0.0671], ["C", 0.8333, 0.8333, 0.0671], ["C", 0.6667, 1.0, 0.0671], ["C", 0.8333, 0.3333, 0.0671], ["C", 0.0, 0.6667, 0.0671], ["C", 0.0, 0.1667, 0.0671], ["Si", 0.1667, 0.5, 0.1075], ["Si", 0.3333, 0.8333, 0.1075], ["Si", 0.1667, 1.0, 0.1075], ["Si", 0.3333, 0.3333, 0.1075], ["Si", 0.5, 0.6667, 0.1075], ["Si", 0.5, 0.1667, 0.1075], ["Si", 0.6667, 0.5, 0.1075], ["Si", 0.8333, 0.8333, 0.1075], ["Si", 0.6667, 1.0, 0.1075], ["Si", 0.8333, 0.3333, 0.1075], ["Si", 0.0, 0.6667, 0.1075], ["Si", 0.0, 0.1667, 0.1075], ["C", 0.1667, 0.6667, 0.121], ["C", 0.3333, 0.0, 0.121], ["C", 0.1667, 0.1667, 0.121], ["C", 0.3333, 0.5, 0.121], ["C", 0.5, 0.8333, 0.121], ["C", 0.5, 0.3333, 0.121], ["C", 0.6667, 0.6667, 0.121], ["C", 0.8333, 0.0, 0.121], ["C", 0.6667, 0.1667, 0.121], ["C", 0.8333, 0.5, 0.121], ["C", 0.0, 0.8333, 0.121], ["C", 0.0, 0.3333, 0.121], ["Si", 0.1667, 0.6667, 0.1612], ["Si", 0.3333, 0.0, 0.1612], ["Si", 0.1667, 0.1667, 0.1612], ["Si", 0.3333, 0.5, 0.1612], ["Si", 0.5, 0.8333, 0.1612], ["Si", 0.5, 0.3333, 0.1612], ["Si", 0.6667, 0.6667, 0.1612], ["Si", 0.8333, 0.0, 0.1612], ["Si", 0.6667, 0.1667, 0.1612], ["Si", 0.8333, 0.5, 0.1612], ["Si", 0.0, 0.8333, 0.1612], ["Si", 0.0, 0.3333, 0.1612], ["C", 1.0, 0.5, 0.1746], ["C", 0.1667, 0.8333, 0.1746], ["C", 0.0, 0.0, 0.1746], ["C", 0.1667, 0.3333, 0.1746], ["C", 0.3333, 0.6667, 0.1746], ["C", 0.3333, 0.1667, 0.1746], ["C", 0.5, 0.5, 0.1746], ["C", 0.6667, 0.8333, 0.1746], ["C", 0.5, 1.0, 0.1746], ["C", 0.6667, 0.3333, 0.1746], ["C", 0.8333, 0.6667, 0.1746], ["C", 0.8333, 0.1667, 0.1746], ["Si", 1.0, 0.5, 0.215], ["Si", 0.1667, 0.8333, 0.215], ["Si", 0.0, 0.0, 0.215], ["Si", 0.1667, 0.3333, 0.215], ["Si", 0.3333, 0.6667, 0.215], ["Si", 0.3333, 0.1667, 0.215], ["Si", 0.5, 0.5, 0.215], ["Si", 0.6667, 0.8333, 0.215], ["Si", 0.5, 1.0, 0.215], ["Si", 0.6667, 0.3333, 0.215], ["Si", 0.8333, 0.6667, 0.215], ["Si", 0.8333, 0.1667, 0.215], ["C", 0.1667, 0.6667, 0.2284], ["C", 0.3333, 0.0, 0.2284], ["C", 0.1667, 0.1667, 0.2284], ["C", 0.3333, 0.5, 0.2284], ["C", 0.5, 0.8333, 0.2284], ["C", 0.5, 0.3333, 0.2284], ["C", 0.6667, 0.6667, 0.2284], ["C", 0.8333, 0.0, 0.2284], ["C", 0.6667, 0.1667, 0.2284], ["C", 0.8333, 0.5, 0.2284], ["C", 0.0, 0.8333, 0.2284], ["C", 0.0, 0.3333, 0.2284], ["H", 0.1667, 0.6667, 0.2513], ["H", 0.3333, 0.0, 0.2513], ["H", 0.1667, 0.1667, 0.2513], ["H", 0.3333, 0.5, 0.2513], ["H", 0.5, 0.8333, 0.2513], ["H", 0.5, 0.3333, 0.2513], ["H", 0.6667, 0.6667, 0.2513], ["H", 0.8333, 0.0, 0.2513], ["H", 0.6667, 0.1667, 0.2513], ["H", 0.8333, 0.5, 0.2513], ["H", 0.0, 0.8333, 0.2513], ["H", 0.0, 0.3333, 0.2513], ["O", 0.6048, 0.158, 0.723], ["Si", 0.3197, 0.4889, 0.9521], ["O", 0.8328, 0.1522, 0.9657], ["O", 0.464, 0.9468, 0.6214], ["Si", 0.5163, 0.8315, 0.8675], ["O", 0.6975, 0.3652, 0.9654], ["O", 0.4643, 0.4912, 0.9654], ["P", 0.1505, 0.6745, 0.732], ["O", 0.7045, 0.8666, 0.6195], ["O", 0.7986, 0.7827, 0.6593], ["O", 0.8276, 0.6691, 0.7101], ["O", 0.7887, 0.0463, 0.6615], ["P", 0.6912, 0.6389, 0.7232], ["O", 0.3263, 0.6363, 0.9652], ["Si", 0.1781, 0.0089, 0.8112], ["O", 0.1912, 0.9465, 0.6762], ["O", 0.7878, 0.2384, 0.8283], ["Si", 0.3795, 0.2358, 0.777], ["O", 0.0392, 0.3607, 0.8443], ["O", 0.1991, 0.335, 0.6183], ["O", 0.8947, 0.0416, 0.8623], ["O", 0.2537, 0.5311, 0.8707], ["Si", 0.574, 0.0959, 0.7566], ["Si", 0.8027, 0.0802, 0.8863], ["O", 0.4382, 0.462, 0.8647], ["O", 0.1188, 0.9462, 0.779], ["O", 0.4742, 0.7224, 0.8937], ["P", 0.4173, 0.8057, 0.6416], ["O", 0.6436, 0.3218, 0.6205], ["O", 0.1074, 0.9755, 0.7243], ["O", 0.8306, 0.0474, 0.8103], ["P", 0.0906, 0.0349, 0.7553], ["O", 0.2835, 0.6676, 0.7453], ["O", 0.5767, 0.382, 0.7196], ["O", 0.7084, 0.1514, 0.7793], ["O", 0.235, 0.184, 0.7564], ["Si", 0.1486, 0.8147, 0.6534], ["O", 0.3311, 0.9976, 0.92], ["O", 0.4563, 0.4059, 0.7753], ["O", 0.5706, 0.6505, 0.7118], ["O", 0.0202, 0.4809, 0.6204], ["P", 0.8347, 0.5009, 0.9509], ["O", 0.2933, 0.4694, 0.919], ["O", 0.0677, 0.0594, 0.8257], ["O", 0.1917, 0.8872, 0.8282], ["O", 0.6307, 0.5983, 0.8099], ["O", 0.8414, 0.0393, 0.9169], ["P", 0.1971, 0.5012, 0.8401], ["P", 0.3321, 0.3327, 0.6333], ["O", 0.5124, 0.9263, 0.7546], ["P", 0.9343, 0.1368, 0.6804], ["O", 0.4724, 0.1597, 0.7672], ["P", 0.9068, 0.9969, 0.8319], ["Si", 0.5581, 0.5774, 0.7792], ["O", 0.9745, 0.9916, 0.619], ["O", 0.4698, 0.4683, 0.619], ["O", 0.1787, 0.3497, 0.9666], ["O", 0.4694, 0.0019, 0.9653], ["Si", 0.6835, 0.3542, 0.6538], ["O", 0.852, 0.2029, 0.6176], ["P", 0.8903, 0.3482, 0.8536], ["P", 0.8308, 0.6654, 0.6518], ["O", 0.5205, 0.816, 0.6626], ["Si", 0.4065, 0.7666, 0.7683], ["O", 0.8424, 0.8341, 0.8294], ["P", 0.2344, 0.9758, 0.7081], ["P", 0.332, 0.9996, 0.9507], ["O", 0.331, 0.1954, 0.6191], ["Si", 0.8347, 0.014, 0.951], ["O", 0.98, 0.3037, 0.7876], ["O", 0.8826, 0.4786, 0.8559], ["O", 0.7099, 0.5164, 0.6616], ["O", 0.8302, 0.3571, 0.6604], ["O", 0.1092, 0.6072, 0.7038], ["O", 0.3634, 0.1346, 0.7094], ["O", 0.3225, 0.164, 0.8082], ["O", 0.3309, 0.1351, 0.9654], ["O", 0.8338, 0.6541, 0.6189], ["O", 0.5612, 0.2361, 0.6751], ["Si", 0.2724, 0.7916, 0.8272], ["O", 0.5904, 0.7784, 0.8433], ["O", 0.6362, 0.99, 0.8787], ["O", 0.706, 0.6152, 0.8641], ["O", 0.9744, 0.0068, 0.9642], ["O", 0.6922, 0.6246, 0.7563], ["O", 0.1572, 0.6224, 0.8332], ["O", 0.3611, 0.6766, 0.6192], ["O", 0.1968, 0.8632, 0.9655], ["O", 0.9509, 0.0247, 0.7578], ["O", 0.2703, 0.7702, 0.6562], ["Si", 0.3969, 0.5442, 0.8912], ["O", 0.5497, 0.5375, 0.9078], ["O", 0.06, 0.6868, 0.7539], ["O", 0.8535, 0.2492, 0.8809], ["O", 0.9811, 0.6932, 0.6611], ["O", 0.3356, 0.3317, 0.6641], ["O", 0.2764, 0.8743, 0.7208], ["O", 0.6927, 0.8676, 0.9639], ["O", 0.4935, 0.6832, 0.7751], ["O", 0.9198, 0.1649, 0.7101], ["O", 0.8346, 0.6373, 0.9654], ["P", 0.5786, 0.4739, 0.8804], ["O", 0.2801, 0.4813, 0.8176], ["Si", 0.6787, 0.6945, 0.8378], ["Si", 0.9399, 0.334, 0.6405], ["Si", 0.8454, 0.9459, 0.6442], ["O", 0.3462, 0.8063, 0.7965], ["O", 0.9697, 0.4999, 0.9659], ["O", 0.5941, 0.3463, 0.8797], ["O", 0.8395, 0.503, 0.9202], ["P", 0.8408, 0.2011, 0.7993], ["O", 0.3927, 0.8505, 0.852], ["P", 0.5356, 0.2398, 0.7079], ["O", 0.1514, 0.8549, 0.6202], ["O", 0.9934, 0.0378, 0.6699], ["O", 0.0246, 0.2867, 0.6623]]}, "definitions": "The barrier for holes is the channel's valence edge less the insulator's, and that for electrons is the insulator's conduction edge less the channel's. By our own rule, the glass's valence edge passes over one filled level for every 20 anions, which in oxides usually puts it 0.2 to 0.7 eV under the highest, and with nitrogen can put it further. Its conduction edge passes over up to as many empty levels that are spread over fewer than ten atoms.", "run_times": ["r²SCAN and HSE06 on the channel's crystal (8 atoms): 8 s on 16 vCPUs (Intel Xeon).", "melt, quench and vibrations of the glass with PET-MAD, 6 runs (117 atoms): 1,514 to 3,008 s each on 4 vCPUs (AMD EPYC, Intel Xeon).", "r²SCAN relaxation of the glass in the DFT code, 6 runs (117 atoms): 183 to 1,057 s each on 16 vCPUs (AMD EPYC).", "levels of the glass in the DFT code, once with HSE06 and twice with dielectric-dependent PBE0, 6 runs (117 atoms): 254 to 480 s each on 16 vCPUs (AMD EPYC).", "melt and quench of the insulator on the channel with PET-MAD, 10 runs (284 atoms): 768 to 2,045 s each on 16 vCPUs (AMD EPYC, Intel Xeon).", "r²SCAN relaxation of the stack in the DFT code, 10 runs (380 atoms): 212 to 652 s each on 16 vCPUs (AMD EPYC, Intel Xeon)."]}